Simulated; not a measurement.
{"material": "β-Al₀.₇₅Ga₁.₂₅O₃/β-Al₁.₂₅In₀.₂₅Ga₀.₅O₃ on β-Al₀.₇₅Ga₁.₂₅O₃(010)", "family": "junctions of β-Ga₂O₃'s alloys", "design": {"substrate": "beta-Al0.75Ga1.25O3", "face": "010", "first": "beta-Al0.75Ga1.25O3", "second": "beta-Al1.25In0.25Ga0.5O3"}, "junction": "β-Al₀.₇₅Ga₁.₂₅O₃/β-Al₁.₂₅In₀.₂₅Ga₀.₅O₃ on β-Al₀.₇₅Ga₁.₂₅O₃(010)", "structure": "β-gallia", "substrate": "β-Al₀.₇₅Ga₁.₂₅O₃", "face": "(010)", "method": {"program": "dft", "version": "0.2.0 for most permittivities and relaxations of superlattices", "settings": "PAW at 520 eV. Each layer is relaxed in r²SCAN as a strained bulk crystal. Its band edges are those of a dielectric-dependent hybrid, which is PBE0 with its share of exact exchange set once to the inverse of the layer's electronic permittivity in r²SCAN. r²SCAN adds the shifts from a finer k-mesh and from spin–orbit coupling. The potentials at the atoms of an r²SCAN superlattice line up the two layers, whose middles are held while the interfaces relax, and the barriers are the mean of its two interfaces'."}, "check_against_measurements": {"summary": "The barrier for electrons was compared with 10 measured junctions of β-(Al,Ga)₂O₃ on β-Ga₂O₃ (Bhuiyan et al., 2020, 2021 and 2023; Wakabayashi et al., 2018), each a valence offset from photoemission plus measured gaps, with up to 52% Al, which was rounded to eighths. Its mean error was 0.07 eV in a value and 0.12 eV in a change between two junctions, but nine of the ten come from one laboratory and are uncertain by 0.15 to 0.2 eV, and four are on (100), which isn't offered here since its calculated value depends by up to 0.2 eV on where the alloy's cell is cut. The barrier for holes, on which the type of alignment rests, failed its check, and the face's effect, alloys with In or more Al, other substrates and the gaps are unchecked.", "properties": {"barrier for electrons": {"bar": "met", "least_change_taken_as_resolved": "0.2 eV"}}, "failed": {"barrier for holes": "an error in a change of 0.133 eV, against a bar of 0.06 and 0.125 for predicting no change"}}, "warnings": "An alloy is one small ordered cell, the interfaces are undoped, and the atoms don't vibrate. Whether a layer could be grown, or would relax its strain, separate or take another structure, is untested.", "definitions": "The barrier for electrons is the second layer's conduction edge less the first's, and that for holes is the first's valence edge less the second's. Of the four methods, the last is the result, and the only one that the check against measurements speaks of. The substrate only sets the lattice in the plane. Strain is positive under tension, against a lattice that in an alloy is interpolated linearly between calculated ones.", "barriers_from_the_first_layer_into_the_second_eV": {"r²SCAN": {"electrons": -0.057, "holes": 0.051}, "HSE06": {"electrons": -0.106, "holes": 0.064}, "dielectric-dependent hybrid": {"electrons": -0.068, "holes": 0.159}, "that hybrid with spin–orbit coupling": {"electrons": -0.068, "holes": 0.159}}, "calculated_alignment": "between straddling and staggered, as one barrier is under 0.1 eV", "layers": [{"material": "β-Al₀.₇₅Ga₁.₂₅O₃", "is_an_ordered_model_of_an_alloy": true, "strains_along_the_cell_vectors_in_the_plane_percent": [0.0, 0.0], "principal_strains_in_the_plane_percent": [-0.0, 0.0], "strain_along_the_growth_percent": -0.58, "mean_bonds_A": {"Al–O": 1.932, "Ga–O": 1.984, "Ga–O in tetrahedra": 1.841}, "electronic_permittivity_r2scan": 3.44, "share_of_exact_exchange": 0.29, "orbitals_of_the_edges_r2scan": {"valence": {"O 2p": 0.985, "Ga 3d": 0.005}, "conduction": {"O 2s": 0.309, "O 2p": 0.053, "Al 3s": 0.129, "Ga 4s": 0.496, "Ga 4p": 0.012}}, "gap_eV": {"r²SCAN": 3.689, "HSE06": 4.825, "dielectric-dependent hybrid": 5.972, "that hybrid with spin–orbit coupling": 5.973}, "structure_before_relaxing_A": {"symbols": ["O", "O", "O", "O", "O", "O", "O", "O", "O", "O", "O", "O", "Al", "Al", "Al", "Ga", "Ga", "Ga", "Ga", "Ga"], "cell": [[5.738, 0.0, 0.0], [-2.903396, 11.732079, 0.0], [0.0, 0.0, 2.991]], "positions": [[0.15212, 1.935793, 0.0], [2.728206, 2.02965, 0.0], [0.034582, 5.819111, 0.0], [2.800022, 5.912968, 0.0], [0.106397, 9.70243, 0.0], [2.682484, 9.796286, 0.0], [4.25172, 0.046928, 1.4955], [1.558095, 3.83639, 1.4955], [4.134182, 3.930247, 1.4955], [-1.299578, 7.801833, 1.4955], [1.276508, 7.895689, 1.4955], [-1.417117, 11.685151, 1.4955], [2.949113, 3.988907, 0.0], [-0.114509, 7.743172, 0.0], [1.337189, 1.877133, 1.4955], [1.497415, 9.854947, 1.4955], [4.300404, 1.055887, 0.0], [-1.4658, 10.676192, 0.0], [-0.014102, 4.810153, 1.4955], [2.848706, 6.921927, 1.4955]]}, "structure_after_relaxing_A": {"symbols": ["O", "O", "O", "O", "O", "O", "O", "O", "O", "O", "O", "O", "Al", "Al", "Al", "Ga", "Ga", "Ga", "Ga", "Ga"], "cell": [[5.738, 0.0, 0.0], [-2.903396, 11.732079, 0.0], [0.0, 0.0, 2.973587]], "positions": [[0.208004, 1.953868, 0.0], [2.710891, 2.075685, 0.0], [0.019542, 5.85516, 0.0], [2.798989, 5.834285, 0.0], [0.080509, 9.649936, 0.0], [2.70541, 9.78351, 0.0], [4.257364, 0.053898, 1.486793], [1.571164, 3.815975, 1.486793], [4.086894, 3.926455, 1.486793], [-1.266184, 7.754303, 1.486793], [1.24166, 7.859703, 1.486793], [-1.412066, 11.775427, 1.486793], [2.919724, 3.990357, 0.0], [-0.10968, 7.711602, 0.0], [1.368629, 1.90306, 1.486793], [1.4819, 9.856323, 1.486793], [4.317412, 1.122059, 0.0], [-1.453386, 10.705687, 0.0], [-0.030738, 4.787496, 1.486793], [2.850003, 6.906006, 1.486793]]}}, {"material": "β-Al₁.₂₅In₀.₂₅Ga₀.₅O₃", "is_an_ordered_model_of_an_alloy": true, "strains_along_the_cell_vectors_in_the_plane_percent": [-0.09, -0.58], "principal_strains_in_the_plane_percent": [-0.88, 0.03], "strain_along_the_growth_percent": 0.15, "mean_bonds_A": {"In–O": 2.121, "Al–O": 1.945, "Al–O in tetrahedra": 1.779, "Ga–O in tetrahedra": 1.833}, "electronic_permittivity_r2scan": 3.3, "share_of_exact_exchange": 0.303, "orbitals_of_the_edges_r2scan": {"valence": {"O 2p": 0.977, "Al 3p": 0.013}, "conduction": {"O 2s": 0.279, "O 2p": 0.116, "In 5s": 0.173, "In 5p": 0.008, "Al 3s": 0.151, "Al 3p": 0.015, "Ga 4s": 0.254}}, "gap_eV": {"r²SCAN": 3.683, "HSE06": 4.783, "dielectric-dependent hybrid": 6.064, "that hybrid with spin–orbit coupling": 6.064}, "structure_before_relaxing_A": {"symbols": ["O", "O", "O", "O", "O", "O", "O", "O", "O", "O", "O", "O", "In", "Al", "Al", "Al", "Al", "Al", "Ga", "Ga"], "cell": [[5.738, 0.0, 0.0], [-2.903396, 11.732079, 0.0], [0.0, 0.0, 3.012712]], "positions": [[0.15212, 1.935793, 0.0], [2.728206, 2.02965, 0.0], [0.034582, 5.819111, 0.0], [2.800022, 5.912968, 0.0], [0.106397, 9.70243, 0.0], [2.682484, 9.796286, 0.0], [4.25172, 0.046928, 1.506356], [1.558095, 3.83639, 1.506356], [4.134182, 3.930247, 1.506356], [-1.299578, 7.801833, 1.506356], [1.276508, 7.895689, 1.506356], [-1.417117, 11.685151, 1.506356], [2.949113, 3.988907, 0.0], [-0.114509, 7.743172, 0.0], [1.337189, 1.877133, 1.506356], [1.497415, 9.854947, 1.506356], [4.300404, 1.055887, 0.0], [-1.4658, 10.676192, 0.0], [-0.014102, 4.810153, 1.506356], [2.848706, 6.921927, 1.506356]]}, "structure_after_relaxing_A": {"symbols": ["O", "O", "O", "O", "O", "O", "O", "O", "O", "O", "O", "O", "In", "Al", "Al", "Al", "Al", "Al", "Ga", "Ga"], "cell": [[5.738, 0.0, 0.0], [-2.903396, 11.732079, 0.0], [0.0, 0.0, 3.009359]], "positions": [[0.128168, 1.694354, 0.0], [2.675326, 1.802478, 0.0], [0.091341, 5.979771, 0.0], [2.836083, 6.088399, 0.0], [0.086294, 9.755373, 0.0], [2.646262, 9.857494, 0.0], [4.22984, 0.020137, 1.504679], [1.421204, 3.680415, 1.504679], [4.332493, 3.862575, 1.504679], [-1.203982, 7.898505, 1.504679], [1.261376, 8.031637, 1.504679], [-1.462666, 11.563083, 1.504679], [2.930448, 3.970641, 0.0], [-0.057504, 7.854624, 0.0], [1.268594, 1.69094, 1.504679], [1.465486, 9.925133, 1.504679], [4.263404, 0.949114, 0.0], [-1.496458, 10.640617, 0.0], [0.044042, 4.923996, 1.504679], [2.886288, 7.131509, 1.504679]]}}], "superlattice": {"thicknesses_A": {"β-Al₀.₇₅Ga₁.₂₅O₃": 10.4, "β-Al₁.₂₅In₀.₂₅Ga₀.₅O₃": 10.5}, "atoms_held": [2, 5, 9, 12, 16, 19, 22, 25, 29, 32, 36, 39, 44, 47, 50, 53, 58, 61, 64, 67, 71, 74, 78, 81, 85, 88, 93, 96, 100, 103, 107, 110, 113, 116, 121, 124, 127, 130, 135, 138], "structure_before_relaxing_A": {"symbols": ["O", "O", "O", "O", "O", "O", "O", "O", "O", "O", "O", "O", "O", "O", "O", "O", "O", "O", "O", "O", "O", "O", "O", "O", "O", "O", "O", "O", "O", "O", "O", "O", "O", "O", "O", "O", "O", "O", "O", "O", "O", "O", "Al", "Al", "Al", "Al", "Al", "Al", "Al", "Al", "Al", "Al", "Ga", "Ga", "Ga", "Ga", "Ga", "Ga", "Ga", "Ga", "Ga", "Ga", "Ga", "Ga", "Ga", "Ga", "Ga", "Ga", "Ga", "Ga", "O", "O", "O", "O", "O", "O", "O", "O", "O", "O", "O", "O", "O", "O", "O", "O", "O", "O", "O", "O", "O", "O", "O", "O", "O", "O", "O", "O", "O", "O", "O", "O", "O", "O", "O", "O", "O", "O", "O", "O", "O", "O", "In", "In", "In", "Al", "Al", "Al", "Al", "Al", "Al", "Al", "Al", "Al", "Al", "Al", "Al", "Al", "Al", "Al", "Al", "Al", "Al", "Ga", "Ga", "Ga", "Ga", "Ga", "Ga", "Ga"], "cell": [[5.738, 0.0, 0.0], [-2.903396, 11.732079, 0.0], [0.0, 0.0, 20.940311]], "positions": [[0.208004, 1.953868, 0.0], [0.208004, 1.953868, 2.973587], [0.208004, 1.953868, 5.947174], [0.208004, 1.953868, 8.920761], [2.710891, 2.075685, 2.973587], [2.710891, 2.075685, 5.947174], [2.710891, 2.075685, 8.920761], [0.019542, 5.85516, 0.0], [0.019542, 5.85516, 2.973587], [0.019542, 5.85516, 5.947174], [0.019542, 5.85516, 8.920761], [2.798989, 5.834285, 2.973587], [2.798989, 5.834285, 5.947174], [2.798989, 5.834285, 8.920761], [0.080509, 9.649936, 0.0], [0.080509, 9.649936, 2.973587], [0.080509, 9.649936, 5.947174], [0.080509, 9.649936, 8.920761], [2.70541, 9.78351, 2.973587], [2.70541, 9.78351, 5.947174], [2.70541, 9.78351, 8.920761], [4.257364, 0.053898, 1.486793], [4.257364, 0.053898, 4.46038], [4.257364, 0.053898, 7.433967], [1.571164, 3.815975, 1.486793], [1.571164, 3.815975, 4.46038], [1.571164, 3.815975, 7.433967], [1.571164, 3.815975, 10.407554], [4.086894, 3.926455, 1.486793], [4.086894, 3.926455, 4.46038], [4.086894, 3.926455, 7.433967], [-1.266184, 7.754303, 1.486793], [-1.266184, 7.754303, 4.46038], [-1.266184, 7.754303, 7.433967], [-1.266184, 7.754303, 10.407554], [1.24166, 7.859703, 1.486793], [1.24166, 7.859703, 4.46038], [1.24166, 7.859703, 7.433967], [1.49133, 0.043348, 1.486793], [1.49133, 0.043348, 4.46038], [1.49133, 0.043348, 7.433967], [1.49133, 0.043348, 10.407554], [2.919724, 3.990357, 0.0], [2.919724, 3.990357, 2.973587], [2.919724, 3.990357, 5.947174], [2.919724, 3.990357, 8.920761], [-0.10968, 7.711602, 2.973587], [-0.10968, 7.711602, 5.947174], [-0.10968, 7.711602, 8.920761], [1.368629, 1.90306, 1.486793], [1.368629, 1.90306, 4.46038], [1.368629, 1.90306, 7.433967], [1.4819, 9.856323, 1.486793], [1.4819, 9.856323, 4.46038], [1.4819, 9.856323, 7.433967], [1.4819, 9.856323, 10.407554], [4.317412, 1.122059, 0.0], [4.317412, 1.122059, 2.973587], [4.317412, 1.122059, 5.947174], [4.317412, 1.122059, 8.920761], [-1.453386, 10.705687, 2.973587], [-1.453386, 10.705687, 5.947174], [-1.453386, 10.705687, 8.920761], [-0.030738, 4.787496, 1.486793], [-0.030738, 4.787496, 4.46038], [-0.030738, 4.787496, 7.433967], [2.850003, 6.906006, 1.486793], [2.850003, 6.906006, 4.46038], [2.850003, 6.906006, 7.433967], [2.850003, 6.906006, 10.407554], [0.128168, 1.694354, 11.912234], [0.128168, 1.694354, 14.921593], [0.128168, 1.694354, 17.930952], [2.675326, 1.802478, 11.912234], [2.675326, 1.802478, 14.921593], [2.675326, 1.802478, 17.930952], [2.675326, 1.802478, 0.0], [0.091341, 5.979771, 11.912234], [0.091341, 5.979771, 14.921593], [0.091341, 5.979771, 17.930952], [2.836083, 6.088399, 11.912234], [2.836083, 6.088399, 14.921593], [2.836083, 6.088399, 17.930952], [2.836083, 6.088399, 0.0], [0.086294, 9.755373, 11.912234], [0.086294, 9.755373, 14.921593], [0.086294, 9.755373, 17.930952], [2.646262, 9.857494, 11.912234], [2.646262, 9.857494, 14.921593], [2.646262, 9.857494, 17.930952], [2.646262, 9.857494, 0.0], [4.22984, 0.020137, 10.407554], [4.22984, 0.020137, 13.416913], [4.22984, 0.020137, 16.426272], [4.22984, 0.020137, 19.435631], [1.421204, 3.680415, 13.416913], [1.421204, 3.680415, 16.426272], [1.421204, 3.680415, 19.435631], [4.332493, 3.862575, 10.407554], [4.332493, 3.862575, 13.416913], [4.332493, 3.862575, 16.426272], [4.332493, 3.862575, 19.435631], [-1.203982, 7.898505, 13.416913], [-1.203982, 7.898505, 16.426272], [-1.203982, 7.898505, 19.435631], [1.261376, 8.031637, 10.407554], [1.261376, 8.031637, 13.416913], [1.261376, 8.031637, 16.426272], [1.261376, 8.031637, 19.435631], [-1.462666, 11.563083, 13.416913], [-1.462666, 11.563083, 16.426272], [-1.462666, 11.563083, 19.435631], [2.930448, 3.970641, 11.912234], [2.930448, 3.970641, 14.921593], [2.930448, 3.970641, 17.930952], [-0.057504, 7.854624, 11.912234], [-0.057504, 7.854624, 14.921593], [-0.057504, 7.854624, 17.930952], [-0.057504, 7.854624, 0.0], [1.268594, 1.69094, 10.407554], [1.268594, 1.69094, 13.416913], [1.268594, 1.69094, 16.426272], [1.268594, 1.69094, 19.435631], [1.465486, 9.925133, 13.416913], [1.465486, 9.925133, 16.426272], [1.465486, 9.925133, 19.435631], [4.263404, 0.949114, 11.912234], [4.263404, 0.949114, 14.921593], [4.263404, 0.949114, 17.930952], [-1.496458, 10.640617, 11.912234], [-1.496458, 10.640617, 14.921593], [-1.496458, 10.640617, 17.930952], [-1.496458, 10.640617, 0.0], [0.044042, 4.923996, 10.407554], [0.044042, 4.923996, 13.416913], [0.044042, 4.923996, 16.426272], [0.044042, 4.923996, 19.435631], [2.886288, 7.131509, 13.416913], [2.886288, 7.131509, 16.426272], [2.886288, 7.131509, 19.435631]]}, "structure_after_relaxing_A": {"symbols": ["O", "O", "O", "O", "O", "O", "O", "O", "O", "O", "O", "O", "O", "O", "O", "O", "O", "O", "O", "O", "O", "O", "O", "O", "O", "O", "O", "O", "O", "O", "O", "O", "O", "O", "O", "O", "O", "O", "O", "O", "O", "O", "Al", "Al", "Al", "Al", "Al", "Al", "Al", "Al", "Al", "Al", "Ga", "Ga", "Ga", "Ga", "Ga", "Ga", "Ga", "Ga", "Ga", "Ga", "Ga", "Ga", "Ga", "Ga", "Ga", "Ga", "Ga", "Ga", "O", "O", "O", "O", "O", "O", "O", "O", "O", "O", "O", "O", "O", "O", "O", "O", "O", "O", "O", "O", "O", "O", "O", "O", "O", "O", "O", "O", "O", "O", "O", "O", "O", "O", "O", "O", "O", "O", "O", "O", "O", "O", "In", "In", "In", "Al", "Al", "Al", "Al", "Al", "Al", "Al", "Al", "Al", "Al", "Al", "Al", "Al", "Al", "Al", "Al", "Al", "Al", "Ga", "Ga", "Ga", "Ga", "Ga", "Ga", "Ga"], "cell": [[5.738, 0.0, 0.0], [-2.903396, 11.732079, 0.0], [0.0, 0.0, 20.940311]], "positions": [[0.203003, 1.84458, -0.017618], [0.217377, 1.921086, 2.956943], [0.208004, 1.953868, 5.947174], [0.217689, 1.854889, 8.924847], [2.706766, 2.063869, 2.963557], [2.710891, 2.075685, 5.947174], [2.702214, 2.038661, 8.909496], [0.042938, 5.926452, 0.014917], [0.018981, 5.867492, 2.972621], [0.019542, 5.85516, 5.947174], [0.042679, 5.914161, 8.897401], [2.787372, 5.840046, 2.965224], [2.798989, 5.834285, 5.947174], [2.798075, 5.852189, 8.94569], [0.052174, 9.709179, -0.049534], [0.082537, 9.651824, 2.972524], [0.080509, 9.649936, 5.947174], [0.089204, 9.669968, 8.914564], [2.701097, 9.793646, 2.959611], [2.70541, 9.78351, 5.947174], [2.691508, 9.779712, 8.94432], [4.237505, 0.047174, 1.477629], [4.257364, 0.053898, 4.46038], [4.257441, 0.051408, 7.434567], [1.554778, 3.80271, 1.480117], [1.571164, 3.815975, 4.46038], [1.563206, 3.811173, 7.431418], [1.504662, 3.750755, 10.291607], [4.080261, 3.946303, 1.519377], [4.086894, 3.926455, 4.46038], [4.087061, 3.936484, 7.399114], [-1.275738, 7.784736, 1.478796], [-1.266184, 7.754303, 4.46038], [-1.272698, 7.768116, 7.431252], [-1.244082, 7.826142, 10.407542], [1.24914, 7.895377, 1.461296], [1.24166, 7.859703, 4.46038], [1.244803, 7.869684, 7.43075], [1.480711, -0.034454, 1.406716], [1.49133, 0.043348, 4.46038], [1.49499, 0.020484, 7.442578], [1.46068, -0.071176, 10.487661], [2.90369, 3.970259, 0.060913], [2.912301, 3.985523, 2.984614], [2.919724, 3.990357, 5.947174], [2.90844, 3.971237, 8.851754], [-0.1134, 7.730539, 2.973377], [-0.10968, 7.711602, 5.947174], [-0.100864, 7.760753, 8.907905], [1.362534, 1.845376, 1.460013], [1.368629, 1.90306, 4.46038], [1.365658, 1.872848, 7.441653], [1.497292, 9.873828, 1.447802], [1.4819, 9.856323, 4.46038], [1.483204, 9.86578, 7.4364], [1.485908, 9.893649, 10.453795], [4.293525, 1.065157, -0.046655], [4.315693, 1.111132, 2.963737], [4.317412, 1.122059, 5.947174], [4.302056, 1.094551, 8.943426], [-1.45047, 10.709364, 2.955883], [-1.453386, 10.705687, 5.947174], [-1.461823, 10.690077, 8.938109], [-0.035602, 4.809051, 1.478273], [-0.030738, 4.787496, 4.46038], [-0.033915, 4.801025, 7.438271], [2.848173, 6.909775, 1.476042], [2.850003, 6.906006, 4.46038], [2.848238, 6.908288, 7.435021], [2.863545, 7.008766, 10.383691], [0.133224, 1.787316, 11.91858], [0.128168, 1.694354, 14.921593], [0.127478, 1.751801, 17.939642], [2.690519, 1.848288, 11.917623], [2.675326, 1.802478, 14.921593], [2.685788, 1.828867, 17.935187], [2.700203, 2.031102, -0.003018], [0.038298, 5.907688, 11.889758], [0.091341, 5.979771, 14.921593], [0.04695, 5.923241, 17.964409], [2.809331, 6.07067, 11.946869], [2.836083, 6.088399, 14.921593], [2.80804, 6.068755, 17.904493], [2.790843, 5.858244, -0.037316], [0.061687, 9.721652, 11.950428], [0.086294, 9.755373, 14.921593], [0.074354, 9.734072, 17.94769], [2.686348, 9.84012, 11.99345], [2.646262, 9.857494, 14.921593], [2.648248, 9.865044, 17.918682], [2.687495, 9.859694, -0.092442], [4.24163, 0.06342, 10.463214], [4.235287, 0.025219, 13.41633], [4.22984, 0.020137, 16.426272], [4.228328, 0.008607, 19.386491], [1.442866, 3.688651, 13.402411], [1.421204, 3.680415, 16.426272], [1.497456, 3.744393, 19.552008], [4.202363, 3.894273, 10.182866], [4.328565, 3.844781, 13.396808], [4.332493, 3.862575, 16.426272], [4.192959, 3.90344, 19.658637], [-1.202355, 7.873407, 13.422414], [-1.203982, 7.898505, 16.426272], [-1.242819, 7.82328, 19.439706], [1.238728, 7.92033, 10.425189], [1.250447, 8.016884, 13.424799], [1.261376, 8.031637, 16.426272], [1.256809, 7.98244, 19.434116], [-1.454427, 11.595623, 13.433624], [-1.462666, 11.563083, 16.426272], [-1.441091, 11.630565, 19.418776], [2.962722, 3.995599, 11.852659], [2.930448, 3.970641, 14.921593], [2.954339, 3.982538, 17.982506], [-0.08433, 7.796879, 11.905626], [-0.057504, 7.854624, 14.921593], [-0.077256, 7.81517, 17.948701], [-0.101207, 7.783477, -0.001973], [1.319871, 1.794568, 10.437817], [1.281028, 1.727479, 13.430065], [1.268594, 1.69094, 16.426272], [1.316807, 1.772708, 19.422651], [1.457399, 9.913987, 13.436062], [1.465486, 9.925133, 16.426272], [1.460656, 9.894995, 19.406856], [4.283447, 1.001928, 11.947593], [4.263404, 0.949114, 14.921593], [4.274974, 0.967052, 17.914445], [-1.48027, 10.660266, 11.945925], [-1.496458, 10.640617, 14.921593], [-1.494276, 10.649139, 17.938269], [-1.476625, 10.676088, -0.040883], [0.005717, 4.848099, 10.372907], [0.047394, 4.905959, 13.424889], [0.044042, 4.923996, 16.426272], [0.002343, 4.852954, 19.481347], [2.87952, 7.134982, 13.424658], [2.886288, 7.131509, 16.426272], [2.856257, 7.017864, 19.464716]]}}, "run_times": ["r²SCAN relaxation of a strained layer in the DFT code, 2 runs (20 atoms): 28 to 46 s each on 16 vCPUs (AMD EPYC, Intel Xeon).", "r²SCAN bands and permittivity of a strained layer in the DFT code, 2 runs (20 atoms): 78 to 111 s each on 16 vCPUs (AMD EPYC, Intel Xeon).", "r²SCAN, HSE06, dielectric-dependent hybrid and spin–orbit levels of a strained layer in the DFT code, 2 runs (20 atoms): 82 to 85 s each on 16 vCPUs (AMD EPYC).", "r²SCAN relaxation of the superlattice (140 atoms): 111 s on 16 vCPUs (AMD EPYC)."]}